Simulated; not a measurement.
{"formula": "SbO2F", "space_group": "Cc", "property": "point defect", "of": {"defect": "S on F's site"}, "method": {"name": "DD-RSH-CAM supercell at one k-point, with the atoms held where r²SCAN left them after a search in PBEsol, and corrected for its size", "program": "Our DFT code for the hybrid's energies, with VASP 6.6.1 for the search and the defect's orbitals, our DFT code for the band gap and the permittivities, and pydefect 0.10.1 for the correction", "known_error": "Four deep acceptors' levels were 0.4 to 1.2 eV deeper than measured. Those checks against measurement, and any on this hybrid's levels in the notes, took its energies from VASP, and weren't repeated with our DFT code's, which are used here."}, "notes": ["Charges from +3 to −1 were calculated, in a supercell of 64 atoms whose images lie 10.1 Å apart. There, at one mean-value k-point, away from Γ, VASP relaxed 16 defect structures with PBEsol, and then, with r²SCAN, the best at each charge that the defect held. A relaxation stops, often at its first step in the second functional, once it is predicted to gain under 4 meV more in the first or 8 meV in the second, and that gain is counted. One that runs out of steps may have up to 50 meV left. The size correction (after Kumagai and Oba) uses a static permittivity of 8.8 to 14.1 by axis.", "The remaining notes are on the crystal's structure and ground state.", "The gap in r²SCAN is typically 20 to 30% too narrow, by our tests."], "caution": "Some of these results are doubtful; see the notes after them.", "values": {"host_band_gap_eV": 4.94, "stable_charges": [3, 1, 0, -1], "further_charges_may_be_stable": true, "transition_levels": [{"charges": "+3/+1", "above_valence_band_eV": 2.64, "below_conduction_band_eV": 2.3}, {"charges": "+1/0", "above_valence_band_eV": 3.86, "below_conduction_band_eV": 1.08}, {"charges": "0/-1", "above_valence_band_eV": 3.94, "below_conduction_band_eV": 1.0}]}, "structure": {"cell": {"a": 8.618, "b": 5.17, "c": 5.468, "beta": 124.58}, "sites": [["Sb", "4a", 0, 0.2185, 0], ["O", "4a", 0.0665, 0.0781, 0.7489], ["O", "4a", 0.2403, 0.3804, 0.2622], ["F", "4a", 0.4315, 0.0559, 0.7495]], "relaxed_in": "r²SCAN", "starting_structure": "a calculated one from the Materials Project"}, "ground_state": {"method": "r²SCAN", "program": "our DFT code", "energy_above_hull_meV_per_atom": 24, "magnetic_order": "none"}, "notes_on_the_results": {"notes": ["VASP then ran DD-RSH-CAM on five of the defect's structures and on the perfect cell, with the atoms held. Those are the states that were stable in r²SCAN or might become so, and the hybrid hasn't tested any other charge. The valence-band top is the perfect cell's highest level, moved by r²SCAN's step from its k-point to the true top, and the gap of 4.9 eV is DD-RSH-CAM's by our DFT code. These values leave out spin–orbit coupling, which hardly changes the ground state's gap. DD-RSH-CAM's share of exact exchange falls from 100% at short range to 28% at long range, which is the inverse of the crystal's electronic permittivity, and is half way between at 0.3 Å. Our DFT code then ran each of VASP's DD-RSH-CAM supercells again, with its own PAW files, starting from VASP's spins, and sought no other spin. The hybrid's energies and forces, the potentials for its size corrections and the perfect cell's levels are all our DFT code's. VASP's runs give only the shapes and heights of the defect's orbitals, which decide whether a state counts, and the atoms' shares of the spin.", "As the Fermi level rises through the gap, the defect's charge goes from +3 to +1, then 0, then −1. (+3/+1) lies 2.64 eV above the valence-band top and 2.30 eV below the conduction-band bottom. It takes more than one electron at once (negative U), and there the charge +2 lies 0.56 eV higher. (+1/0) lies 3.86 eV above the valence-band top and 1.08 eV below the conduction-band bottom. (0/−1) lies 3.94 eV above the valence-band top and 1.00 eV below the conduction-band bottom.", "At a charge of −1, it has 2 Sb at 2.34 Å, 2 O at 2.70 to 2.81 Å and 1 F at 2.83 Å, where F had 2 Sb at 2.09 to 2.12 Å, 1 O at 2.77 Å and 1 F at 2.79 Å, and lies 0.6 Å off the site. At a charge of 0, with one unpaired electron and 68% of the atoms' spin on one S, it has 2 Sb at 2.43 Å, 5 O at 2.63 to 2.86 Å and 1 F at 2.78 Å, where F had 2 Sb at 2.09 to 2.12 Å, 1 O at 2.77 Å and 1 F at 2.79 Å, and lies 0.6 Å off the site. At a charge of +1, it has 1 O at 1.72 Å, where F had 2 Sb at 2.09 to 2.12 Å (of which 2 Sb are now 2.50 to 2.56 Å away), and lies 0.8 Å off the site. At a charge of +3, it has 2 O at 1.64 Å, where F had 2 Sb at 2.09 to 2.12 Å (of which 2 Sb are now 2.82 to 3.37 Å away), and lies 1.6 Å off the site.", "At a charge of +3, DD-RSH-CAM leaves a force of 1.8 eV/Å, net of any in the perfect cell, on an atom, so that state might gain up to some tenths of an eV by relaxing.", "No charge more positive than +3 was calculated, though it may reach one, so a level may be missing. Only the nearest neighbours are listed, so longer bonds may be left out.", "The charge 0 is stable by only 0.04 eV, which is within this method's error, so it may not be stable at all. In our tests on nine oxides of Zn, Cd or main-group metals, DD-RSH-CAM's gap was always wider than the measured one, by 0.7 eV on average. So this gap may be too wide, and levels may lie nearer one edge or both than is given.", "The remaining notes are on the crystal's structure and ground state.", "The crystal lies 24 meV per atom above another structure of this formula, one from our own calculations in space group P2_1/c, whose strongest bonds, judged by their lengths, form layers."]}, "run_times": {"this_property": ["Our DFT code, r²SCAN DFPT permittivity and Born charges with their ground state (8 atoms, 144 k-points, further k-points of its own for the field's response): 45 s on 4 vCPUs (Intel Xeon 6975P-C).", "Our DFT code, RPA@r²SCAN dielectric matrix at one q-point with its ground state (8 atoms, 4 k-points, 900 empty bands, 150 eV screening cutoff): 20 s on 16 vCPUs (Intel Xeon).", "Our DFT code, DD-RSH-CAM single point (8 atoms, 100 k-points): 28 s on 16 vCPUs (Intel Xeon).", "Our DFT code, DD-RSH-CAM's screened stand-in single point with band energies (8 atoms, 100 k-points, bands at 2 k-points): 61 s on 16 vCPUs (Intel Xeon).", "Our DFT code, r²SCAN single point (8 atoms, 100 k-points): 8 s on 4 vCPUs (Intel Xeon 6975P-C).", "Our DFT code, HSE06 single point with band energies (8 atoms, 100 k-points, bands at 2 k-points): 24 s on 16 vCPUs (Intel Xeon).", "Our DFT code, r²SCAN single point with band energies (8 atoms, 196 k-points, bands at 4 k-points): 11 s on 4 vCPUs (Intel Xeon).", "Our DFT code, r²SCAN DFPT Γ-point phonons, permittivity and Born charges with their ground state (8 atoms, 144 k-points, further k-points of its own for the field's response): 36 s on 16 vCPUs (Intel Xeon).", "pydefect, finite-size charge corrections, 25 runs: 2 to 4 s each on 4 vCPUs, summing to 62 s.", "Our DFT code, DD-RSH-CAM single point of a supercell, 6 runs (64 atoms, 1 k-point): from 94 s to 15 min (spin-polarised) on 4 vCPUs (Intel Xeon), summing to 35 min.", "Its runs, timed or not, include those on the perfect crystal, and the semilocal search for the defect's structures."]}}